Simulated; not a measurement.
{"material": "amorphous ZrSiO₄", "defect": "Ti in place of Zr", "method": "These results are calculated by density functional theory, in the hybrid HSE06 unless a key names another functional. The film is modelled by 6 periodic cells, with no surface, which were chosen from 8 for a low energy, a wide gap and few dangling bonds. First the learned potential PET-MAD-S 1.6 quenched them from the melt at about 70 K/ps, with springs to keep hot anions from pairing. r²SCAN then aged each by keeping whichever of over 100 local disturbances lowered it, and r²SCAN+rVV10 relaxed it to zero stress. Plain r²SCAN then relaxed its atoms once more. Each site is a random Zr atom of a cell. The film only relaxes about the defect, and isn't melted or annealed with it, so an impurity that was there during growth may be bonded otherwise. Our plane-wave PAW DFT code relaxed each charge at fixed volume and spin, first in r²SCAN (500 eV) from distorted starts and from the neighbouring charges' structures, and then in HSE06 (450 eV) from the best of those, at Γ. Spin–orbit coupling and zero-point motion are left out. Charged cells have Kumagai and Oba's correction, and vertical levels that of Gake et al., both in our own code, with the film's dielectric constants from perturbation theory in r²SCAN, at Γ in one to three of its cells.", "known_error": "In our tests, mostly on vacancies, H and main-group guests in oxides and nitrides, a site's thermodynamic level in HSE06 moved by 0.05 eV in VASP at the same structures (root mean square), by 0.2 in a cell four times as large, and by 0.2 with 60% more starts, which moved a mean of six sites by 0.1. Most hardly moved, and a few by 1 eV or more. Those starts moved HSE06's vertical levels by 0.4 eV, and formation energies in both HSE06 and r²SCAN by 0.2, apart from two sites in Si₃N₄. Where we compared them, HSE06's gaps of such cells lay from about 1.5 eV under measured ones (SiO₂ and AlN) to about 1 over (Nb₂O₅), so whether a level near an edge is in a real film's gap isn't settled.", "check_against_measurements": "In HSE06, eleven vertical levels in amorphous oxides were 0.9 eV from measured absorption, photoemission and detrapping energies (root mean square), which misses our bar of 0.6, though an absorption also has the attraction that these leave out. The error in a change was 1.2 eV, against 2.1 for predicting none. HSE06's thermodynamic levels in two silicate glasses failed against redox potentials in melts: under 80% of pairs were in order, and changes were worse than predicting none. A melt compensates each charge and these cells don't, and the errors follow the defect's charge, by about 1 eV for each unit.", "definitions": "A level is the Fermi level at which two relaxed charges are equal in energy, whatever barrier lies between them. A vertical level keeps the atoms of its first charge, and has no attraction between electron and hole. Each method's edges are its own highest filled and lowest empty levels of the same cell with nothing added. They can be tail states, and they and the film's own traps can lie on the miscoordinated atoms that a fast quench leaves. U is the level at which a charge gains an electron less that at which it loses one. It is given only at sites where every carrier is on or beside the defect, and the spin on the Ti changes in both steps with no bond between anions made or broken, so its mean needn't be the difference of the mean levels. A carrier counts as spread if under about half of it lies in a sphere of 15 atoms' volume. So small a cell can't hold a shallow, hydrogen-like state. A state with no unpaired electron is spin-restricted. Each method has its own state of each charge, which is the lowest that it found, except that one with a spread carrier has to be 0.7 eV lower to count, and one with a carrier trapped elsewhere 0.5 eV. Charges that weren't tried can be lower, as the film itself can trap further carriers. A bond is any contact within 0.45 Å of the covalent radii's sum that no third atom bridges at over 80°. Formation energies have the Fermi level at the method's own valence edge, and exchange atoms with ω-Ti and ω-Zr. They leave out what the glass itself gained, where undoing the defect shows a gain. If the Ti held all the change, its formal valence would be the charge plus 4. An atom's spin or share is that in its Voronoi cell.", "charges_tried": ["+1", "0", "−1", "−2"], "site": "5 of 6", "place_angstrom": [1.23, 3.14, 3.44], "bonds_of_the_Zr_that_was_there_in_r2scan": "O at 1.94, O at 1.95, O at 2.13, O at 2.20, O at 2.26, O at 2.29, O at 2.56 Å", "the_host_cells_atoms_by_number_of_bonds_in_r2scan": {"O": {"2": 34, "3": 36, "4": 2}, "Si": {"4": 16, "5": 2}, "Zr": {"5": 5, "6": 8, "7": 3, "8": 2}}, "structure_before_relaxing_made_from_the_r2scan_host": {"lattice_angstrom": [[11.803, -0.205, 0.02], [-0.202, 11.29, 0.054], [0.018, 0.055, 11.088]], "positions_angstrom": {"O1": [4.84, 5.66, 4.87], "O2": [3.04, 10.7, 7.77], "O3": [6.92, 8.67, 2.44], "O4": [7.75, 3.06, 1.81], "O5": [8.9, 2.7, 4.24], "O6": [6.62, 10.91, 5.34], "O7": [11.42, 4.5, 10.16], "O8": [1.6, 6.0, 0.35], "O9": [10.36, 0.57, 4.8], "O10": [9.71, 6.46, 0.41], "O11": [6.8, 9.79, 11.01], "O12": [1.65, 3.48, 7.23], "O13": [2.8, 0.0, 2.19], "O14": [5.56, 0.78, 7.35], "O15": [2.53, 6.04, 6.78], "O16": [4.6, 2.65, 2.06], "O17": [0.1, 8.46, 0.09], "O18": [9.66, 9.51, 0.78], "O19": [3.45, 1.85, 8.62], "O20": [-0.08, 5.3, 6.83], "O21": [6.94, 4.26, 6.98], "O22": [9.38, 7.53, 2.69], "O23": [0.31, 4.27, 1.89], "O24": [11.56, 6.36, 2.24], "O25": [3.39, 4.48, 8.83], "O26": [10.3, 9.24, 7.21], "O27": [2.0, 6.81, 2.85], "O28": [7.68, 6.57, 7.93], "O29": [9.44, 4.84, 2.73], "O30": [5.14, 10.77, 2.9], "O31": [6.4, 9.01, 8.49], "O32": [1.45, 2.07, 1.13], "O33": [4.17, 3.37, 6.58], "O34": [1.29, 8.64, 7.42], "O35": [7.67, 7.07, 4.68], "O36": [1.55, 6.72, 8.95], "O37": [10.91, 10.2, 9.64], "O38": [3.96, 11.21, 5.28], "O39": [0.97, 7.35, 5.25], "O40": [2.26, 9.11, 3.93], "O41": [5.67, 1.91, 4.82], "O42": [4.54, 7.78, 3.48], "O43": [0.74, 11.01, 5.52], "O44": [7.66, 1.37, 10.82], "O45": [4.85, 11.05, 9.63], "O46": [0.52, 0.98, 3.12], "O47": [11.47, 2.11, 9.38], "O48": [3.8, 9.2, 0.56], "O49": [2.64, 4.49, 2.29], "O50": [7.05, 4.51, 3.92], "O51": [8.62, 11.03, 8.54], "O52": [10.36, 7.45, 4.99], "O53": [7.32, 6.33, 1.58], "O54": [0.27, 10.95, 0.82], "O55": [6.78, 4.69, 9.61], "O56": [3.39, 8.17, 6.28], "O57": [9.96, 2.01, 0.9], "O58": [9.12, 4.36, 8.5], "O59": [11.32, 9.68, 3.53], "O60": [10.05, 2.44, 6.69], "O61": [8.86, 8.61, 9.33], "O62": [8.16, 0.5, 2.21], "O63": [6.96, 7.34, 10.33], "O64": [5.2, 5.21, 2.16], "O65": [3.73, 7.69, 8.8], "O66": [4.67, 6.9, 11.0], "O67": [8.72, 9.48, 4.32], "O68": [11.48, 2.94, 4.62], "O69": [10.67, 6.86, 8.58], "O70": [4.23, 4.42, 11.19], "O71": [2.75, 2.14, 4.15], "O72": [1.81, 4.79, 4.79], "Si73": [9.73, 9.84, 8.59], "Si74": [7.65, 4.94, 8.26], "Si75": [3.2, 3.25, 7.83], "Si76": [4.25, 0.46, 8.34], "Si77": [2.5, 7.51, 7.68], "Si78": [9.95, 6.15, 1.97], "Si79": [5.6, 0.52, 5.74], "Si80": [1.34, 0.57, 1.73], "Si81": [8.29, 3.77, 3.19], "Si82": [4.1, 4.13, 1.69], "Si83": [11.12, 9.65, 0.08], "Si84": [11.67, -0.24, 4.31], "Si85": [10.16, 2.16, 5.12], "Si86": [7.5, 7.87, 8.85], "Si87": [8.97, 7.92, 4.28], "Si88": [8.39, 1.69, 1.14], "Si89": [1.3, 5.62, 1.9], "Si90": [1.41, 4.88, 6.36], "Zr91": [2.38, 10.02, 6.02], "Zr92": [6.99, 11.2, 9.65], "Zr93": [3.08, 6.81, 4.72], "Zr94": [0.36, 8.09, 3.58], "Zr95": [11.3, 7.53, 6.87], "Zr96": [6.24, 6.6, 3.38], "Zr97": [5.0, 8.76, 10.14], "Zr98": [8.11, 8.26, 0.83], "Zr99": [10.86, 3.55, 8.13], "Zr100": [7.22, 10.44, 3.47], "Zr101": [3.76, 9.4, 2.48], "Zr102": [5.73, 3.96, 5.52], "Zr103": [11.62, 2.78, 11.2], "Zr104": [4.21, 1.22, 3.32], "Zr105": [3.13, 5.95, 10.06], "Zr106": [11.59, 6.54, 10.23], "Zr107": [6.14, 5.48, 0.19], "Ti108": [1.23, 3.14, 3.44]}}, "gap_in_hse06_ev": 5.63, "gap_in_r2scan_ev": 4.43, "levels": [{"charges": "+1/0", "above_valence_edge_in_hse06_ev": 1.09, "below_conduction_edge_in_hse06_ev": 4.54, "above_valence_edge_in_r2scan_ev": -0.07, "notes_on_hse06": ["Here a carrier lies mainly on the film's atoms beyond the defect's first neighbours at charge +1, in a trap that the film has anyway or that the defect made."]}, {"charges": "0/−1", "above_valence_edge_in_hse06_ev": 4.32, "below_conduction_edge_in_hse06_ev": 1.31, "above_valence_edge_in_r2scan_ev": 3.78}, {"charges": "−1/−2", "above_valence_edge_in_hse06_ev": 5.09, "below_conduction_edge_in_hse06_ev": 0.53, "above_valence_edge_in_r2scan_ev": 4.32, "notes_on_hse06": ["Here a carrier lies mainly on the film's atoms beyond the defect's first neighbours at charge −2, in a trap that the film has anyway or that the defect made."]}], "vertical_levels": [{"from_charge": "0", "to_charge": "−1", "above_valence_edge_in_hse06_ev": 5.73, "below_conduction_edge_in_hse06_ev": -0.1, "notes_on_hse06": ["Here it lies within the conduction band."]}, {"from_charge": "−1", "to_charge": "0", "above_valence_edge_in_hse06_ev": 2.98, "below_conduction_edge_in_hse06_ev": 2.65}], "states_in_hse06": [{"charge": "+1", "unpaired_electrons": 1, "carriers": "some trapped elsewhere in the film", "lowest_of_the_charges_tried_at_fermi_levels": "below 1.09 eV", "formation_energy_in_r2scan_ev": 1.01, "correction_included_in_hse06_ev": 0.06, "bonds_of_the_added_Ti": "O at 1.74, O at 1.77, O at 1.91, O at 2.05, O at 2.16, O at 2.64 Å", "atoms_with_most_spin": [{"atom": "O47", "spin": 0.79, "from_the_added_atom_angstrom": 5.7, "bonds": "Zr at 2.09, Zr at 2.11 Å"}, {"atom": "O7", "spin": 0.21, "from_the_added_atom_angstrom": 5.1, "bonds": "Zr at 2.05, Zr at 2.13, Zr at 2.26 Å"}], "other_minima": [{"uncorrected_energy_over_this_in_hse06_ev": 0.52, "unpaired_electrons": 1, "carriers": "on or beside the defect"}, {"uncorrected_energy_over_this_in_hse06_ev": 0.7, "unpaired_electrons": 1}, {"uncorrected_energy_over_this_in_hse06_ev": 0.78, "unpaired_electrons": 1, "carriers": "on or beside the defect"}], "unpaired_electrons_tried_in_either_method": [1], "starts": {"HSE06": 4, "r²SCAN": 9}, "largest_force_ev_per_angstrom": 0.016, "relaxed_positions_of_atoms_that_moved_over_0.15_angstrom": {"O7": [11.49, 4.31, 10.05], "O10": [9.79, 6.29, 0.39], "O17": [0.04, 8.35, -0.12], "O23": [0.39, 4.13, 2.02], "O25": [3.56, 4.57, 8.78], "O32": [1.41, 1.83, 0.7], "O43": [0.82, 11.09, 5.4], "O46": [0.49, 0.96, 2.93], "O54": [0.38, 10.66, 0.85], "O68": [11.62, 2.87, 4.57], "O69": [10.68, 6.73, 8.51], "O71": [2.57, 2.2, 4.03], "Si84": [11.74, -0.21, 4.17], "Zr99": [10.78, 3.68, 8.01], "Zr103": [11.62, 2.78, 11.41], "Ti108": [1.32, 3.36, 3.67]}}, {"charge": "0", "unpaired_electrons": 0, "lowest_of_the_charges_tried_at_fermi_levels": "above 1.09 eV and below 4.32 eV", "formation_energy_in_r2scan_ev": 0.94, "bonds_of_the_added_Ti": "O at 1.77, O at 1.77, O at 1.93, O at 1.94, O at 2.21, O at 2.61 Å", "unpaired_electrons_tried_in_either_method": [0], "starts": {"HSE06": 2, "r²SCAN": 8}, "largest_force_ev_per_angstrom": 0.019, "relaxed_positions_of_atoms_that_moved_over_0.15_angstrom": {"O23": [0.42, 4.15, 2.12], "O25": [3.52, 4.56, 8.82], "O32": [1.44, 1.91, 0.71], "O43": [0.82, 11.09, 5.4], "O46": [0.51, 1.0, 2.95], "O47": [11.32, 2.07, 9.34], "O54": [0.34, 10.77, 0.83], "O68": [11.64, 2.87, 4.64], "O71": [2.6, 2.23, 4.01], "Si84": [11.75, -0.19, 4.18], "Ti108": [1.29, 3.38, 3.67]}}, {"charge": "−1", "unpaired_electrons": 1, "carriers": "on or beside the defect", "lowest_of_the_charges_tried_at_fermi_levels": "above 4.32 eV and below 5.09 eV", "formation_energy_in_r2scan_ev": 4.73, "correction_included_in_hse06_ev": 0.26, "bonds_of_the_added_Ti": "O at 1.82, O at 1.87, O at 2.11, O at 2.15, O at 2.26, O at 2.42 Å", "atoms_with_most_spin": [{"atom": "Ti108", "spin": 0.87}], "unpaired_electrons_tried_in_either_method": [1], "starts": {"HSE06": 1, "r²SCAN": 8}, "largest_force_ev_per_angstrom": 0.02, "relaxed_positions_of_atoms_that_moved_over_0.15_angstrom": {"O32": [1.45, 1.89, 0.68], "O43": [0.85, 11.1, 5.41], "O46": [0.57, 1.05, 2.97], "O54": [0.32, 10.77, 0.88], "Si84": [11.78, -0.16, 4.19], "Ti108": [1.25, 3.28, 3.6]}}, {"charge": "−2", "unpaired_electrons": 2, "carriers": "some trapped elsewhere in the film", "lowest_of_the_charges_tried_at_fermi_levels": "above 5.09 eV", "formation_energy_in_r2scan_ev": 9.05, "correction_included_in_hse06_ev": 0.68, "bonds_of_the_added_Ti": "O at 1.82, O at 1.87, O at 2.10, O at 2.15, O at 2.25, O at 2.44 Å", "atoms_with_most_spin": [{"atom": "Ti108", "spin": 0.87}, {"atom": "Zr97", "spin": 0.51, "from_the_added_atom_angstrom": 8.1, "bonds": "O at 2.01, O at 2.15, O at 2.15, O at 2.16, O at 2.27, O at 2.28 Å"}, {"atom": "Zr92", "spin": 0.2, "from_the_added_atom_angstrom": 8.4, "bonds": "O at 1.98, O at 1.98, O at 2.00, O at 2.14, O at 2.57 Å"}], "other_minima": [{"uncorrected_energy_over_this_in_hse06_ev": 0.93, "unpaired_electrons": 2, "carriers": "on or beside the defect"}], "unpaired_electrons_tried_in_either_method": [0, 2], "starts": {"HSE06": 2, "r²SCAN": 15}, "largest_force_ev_per_angstrom": 0.023, "relaxed_positions_of_atoms_that_moved_over_0.15_angstrom": {"O10": [9.82, 6.3, 0.46], "O11": [6.82, 9.63, 11.11], "O14": [5.47, 0.88, 7.24], "O24": [11.6, 6.26, 2.37], "O31": [6.4, 8.83, 8.6], "O32": [1.45, 1.87, 0.67], "O43": [0.83, 11.12, 5.4], "O46": [0.56, 1.03, 2.96], "O48": [3.7, 9.11, 0.65], "O54": [0.3, 10.76, 0.87], "O63": [7.36, 7.09, 10.4], "O66": [4.87, 6.92, 10.79], "O71": [2.74, 2.27, 4.05], "Si84": [11.77, -0.17, 4.18], "Zr92": [7.0, 11.05, 9.75], "Zr97": [4.88, 8.98, 10.11], "Ti108": [1.25, 3.29, 3.58]}}]}